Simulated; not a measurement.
{"formula": "Fe4Rh", "space_group": "R-3m", "property": "Bader charges", "method": {"name": "r²SCAN, with Bader's analysis of the density", "program": "our DFT code", "known_error": "In our tests on over 100 crystals, our DFT code's and VASP's mean charges of an element differed by 0.01 e in the median, and by about 0.3 e at most, in perchlorates, where our DFT code's match a calculation with all the electrons."}, "notes": ["Sites are numbered by element in the order of the structure's list, and are given only where an element's atoms differ by 0.05 e or more.", "A Bader charge is not an oxidation state: in a salt it's usually smaller, and in an alloy it also counts how the atoms share the space.", "Our own script averages the atoms' charges, and gives any maximum of the density on a bond between two like atoms of a non-metal or metalloid to those atoms.", "Electrons between the atoms, as in an electride, count as an atom's unless the density has a maximum there.", "The remaining notes are on the crystal's structure and ground state.", "Another structure of this formula, one from Alexandria in space group I4/m, lies 6 meV per atom below the crystal.", "r²SCAN puts the magnetic metals Cr, Fe and Co too low in energy beside many of their compounds, so one that has been made can seem unstable, most of all where that element is among its competing phases.", "r²SCAN can give a metal moments that are too large, or that the real one lacks, and can choose the wrong order."], "caution": "The crystal's structure or ground state is in some doubt; see the notes after the results.", "values": {"mean_charges_e": {"Fe": 0.22, "Rh": -0.88}, "charges_of_unlike_sites_e": {"Fe1": 0.17, "Fe2": 0.27}, "mean_basin_volumes_Å3": {"Fe": 11.4, "Rh": 16.7}}, "structure": {"cell": {"a": 4.113, "c": 12.735}, "sites": [["Fe", "6c", 0, 0, 0.1991], ["Fe", "6c", 0, 0, 0.4027], ["Rh", "3a", 0, 0, 0]], "relaxed_in": "r²SCAN", "starting_structure": "a calculated one from the Alexandria database"}, "ground_state": {"method": "r²SCAN", "program": "our DFT code", "energy_above_hull_meV_per_atom": 13, "magnetic_order": "ferromagnetic"}, "notes_on_the_results": {"notes": ["The remaining notes are on the crystal's structure and ground state.", "The ground state leaves out spin–orbit coupling, which is strong on Rh, and can change or remove the moments, and with them the order and any gap."]}, "run_times": {"this_property": ["Our DFT code, r²SCAN single point with Bader charges (5 atoms, 1,600 k-points, spin-polarised): 68 s on 4 vCPUs (Intel Xeon)."]}}